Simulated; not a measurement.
{"material": "amorphous Si₀.₆Zr₀.₄O₂ on Si", "family": "amorphous insulators on silicon, germanium and other cubic channels", "design": {"channel": "Si", "host": "Si", "guest": "Zr", "share": 0.4, "nitrogen": 0}, "what": "one periodic stack of amorphous Si₀.₆Zr₀.₄O₂ and Si(001), with two interfaces", "formula": "Zr16O96Si112", "method": "A stack is periodic, with two abrupt interfaces on Si(001), and has no native oxide, interlayer, hydrogen or fixed charge. The insulator has just enough extra anions to take the electrons of the faces' cut bonds. The insulator was melted and quenched between the faces by the learned potential PET-MAD, with every mass set to 25 u, under restraints that keep the channel whole, its back bonds free of anions, the anions apart and the film unpolarised. Then r²SCAN relaxed it for up to about eight steps at one k-point, with the channel's inner planes held, and lined up the two sides by the potentials at their atoms. The insulator's edges are medians over 6 cells of the glass alone, which PET-MAD quenched and r²SCAN relaxed. They are from PBE0 with 1/ε∞ of exact exchange, in one snapshot of PET-MAD's zero-point and 300 K vibrations. The channel's edges are HSE06's at r²SCAN's lattice, with the valence edge raised as spin–orbit coupling raises r²SCAN's. The code is our DFT code, but for the channel's lattice and spin–orbit shift and the glass's ε∞, which are VASP's.", "check_against_measurements": {"summary": "This method failed its check, against internal photoemission from one group on 12 channels and photoemission from seven groups on silicon. Between channels, a change in the insulator's conduction edge over the channel's valence edge was 0.68 eV off (root mean square), where 0.5 was allowed and predicting no change gives 0.70. A change of insulator was 0.69 eV off for electrons, against 0.64, and 0.87 for holes, against 0.92. Without silica, both were about twice as far off as predicting no change. Against internal photoemission, the conduction edges of insulators other than silica lay 0.5 eV too low on silicon, on average, and 0.5 eV too high on germanium. Barriers for holes were 0.7 eV too high on average, and Al₂O₃'s and HfO₂'s on silicon 0.9 to 2.3 eV too high. Nine of the alloy channels weren't compared, SiGe among them. The channel's gap, which the barrier for electrons subtracts, is unchecked, as are the density, the permittivity and the bonds.", "properties": {}}, "caveats": ["The potential feels no long-range field, and it sets where the ions near the interface end up, and so the interface's dipole. Melting eight pairs again in r²SCAN moved their mean barriers by up to 0.7 eV, and the standard errors leave that out.", "A stack has a gap if r²SCAN gives it over 0.3 eV at its one k-point. The others are averaged in, and the mean is unsound if they are the majority.", "By our own rule, a cell is partly crystallised if its cations' strongest Bragg peak is over half a perfect crystal's. Glassy ones have 0.15 to 0.4 of it, and some lie between.", "The hybrid's gaps of these glasses can miss those of real films by about 2 eV either way. Silica's is 9.9 eV against a measured 8.9 (Afanas'ev and Stesmans, 2000)."], "against_photoemission": "This very pair wasn't compared. In the check's Si₀.₆Hf₀.₄O₂ on Si, the insulator's conduction edge over the channel's valence edge is 0.28 eV above one group's measured value, and the barrier for holes is 1.22 eV above one group's measured value. In the check's SiO₂ on Si, the insulator's conduction edge over the channel's valence edge is 0.11 eV below the median of 3 series of measurements (whose values span 0.2 eV), and the barrier for holes is 1.13 eV above the median of 5 series of measurements (whose values span 0.5 eV). This design may miss by another amount.", "this_stack": {"electron_barrier_ev": 2.58, "hole_barrier_ev": 4.051, "r2scan_gap_at_one_k_point_ev": 1.29}, "mean_of_all_stacks": {"electron_barrier_ev": 2.07, "hole_barrier_ev": 4.562, "percent_with_a_gap": 100.0}, "partly_crystallised": false, "strongest_bragg_peak_of_the_cations": 0.186, "mean_atom_of_the_channel_faces": {"bonds_to_insulator_anions": 2.0, "bonds_to_insulator_cations": 0.0, "bonds_along_the_face": 0.0, "share_with_under_four_bonds": 0.0}, "largest_force_left_ev_angstrom": 0.086, "quench_ps": 13.8, "structure_from_learned_potential": {"lattice_angstrom": [[10.88, 0.0, 0.0], [0.0, 10.88, 0.0], [0.0, 0.0, 32.401]], "sites_fractional": [["Si", 0.0353, 0.0093, 0.4202], ["Si", 0.2281, 0.2305, 0.4136], ["Si", 0.0083, 0.5086, 0.4104], ["Si", 0.211, 0.722, 0.4203], ["Si", 0.5282, 0.029, 0.419], ["Si", 0.7436, 0.2325, 0.4204], ["Si", 0.511, 0.5087, 0.4155], ["Si", 0.7165, 0.7195, 0.4201], ["Si", 0.1237, 0.3712, 0.3722], ["Si", 0.3785, 0.1236, 0.3771], ["Si", 0.1262, 0.8687, 0.3757], ["Si", 0.3689, 0.6268, 0.3795], ["Si", 0.6328, 0.3731, 0.3775], ["Si", 0.8795, 0.1145, 0.3807], ["Si", 0.6217, 0.8722, 0.3793], ["Si", 0.8649, 0.6264, 0.3763], ["Si", 0.9944, 0.2429, 0.3352], ["Si", 0.2527, 0.9979, 0.3355], ["Si", 0.9949, 0.7494, 0.3352], ["Si", 0.2514, 0.5015, 0.3348], ["Si", 0.5016, 0.2516, 0.3358], ["Si", 0.7506, 0.9959, 0.3372], ["Si", 0.4954, 0.7508, 0.3368], ["Si", 0.7487, 0.4986, 0.3344], ["Si", 0.125, 0.125, 0.2938], ["Si", 0.375, 0.375, 0.2938], ["Si", 0.125, 0.625, 0.2938], ["Si", 0.375, 0.875, 0.2938], ["Si", 0.625, 0.125, 0.2938], ["Si", 0.875, 0.375, 0.2938], ["Si", 0.625, 0.625, 0.2938], ["Si", 0.875, 0.875, 0.2938], ["Si", 0.0, 0.0, 0.2518], ["Si", 0.25, 0.25, 0.2518], ["Si", 0.0, 0.5, 0.2518], ["Si", 0.25, 0.75, 0.2518], ["Si", 0.5, 0.0, 0.2518], ["Si", 0.75, 0.25, 0.2518], ["Si", 0.5, 0.5, 0.2518], ["Si", 0.75, 0.75, 0.2518], ["Si", 0.125, 0.375, 0.2099], ["Si", 0.375, 0.125, 0.2099], ["Si", 0.125, 0.875, 0.2099], ["Si", 0.375, 0.625, 0.2099], ["Si", 0.625, 0.375, 0.2099], ["Si", 0.875, 0.125, 0.2099], ["Si", 0.625, 0.875, 0.2099], ["Si", 0.875, 0.625, 0.2099], ["Si", 0.0, 0.25, 0.1679], ["Si", 0.25, 0.0, 0.1679], ["Si", 0.0, 0.75, 0.1679], ["Si", 0.25, 0.5, 0.1679], ["Si", 0.5, 0.25, 0.1679], ["Si", 0.75, 0.0, 0.1679], ["Si", 0.5, 0.75, 0.1679], ["Si", 0.75, 0.5, 0.1679], ["Si", 0.125, 0.125, 0.1259], ["Si", 0.375, 0.375, 0.1259], ["Si", 0.125, 0.625, 0.1259], ["Si", 0.375, 0.875, 0.1259], ["Si", 0.625, 0.125, 0.1259], ["Si", 0.875, 0.375, 0.1259], ["Si", 0.625, 0.625, 0.1259], ["Si", 0.875, 0.875, 0.1259], ["Si", 0.9929, 0.0096, 0.0849], ["Si", 0.2512, 0.2482, 0.0829], ["Si", 0.0012, 0.499, 0.0834], ["Si", 0.2524, 0.747, 0.0845], ["Si", 0.5016, 0.0033, 0.0822], ["Si", 0.7473, 0.2491, 0.0815], ["Si", 0.4993, 0.5052, 0.0822], ["Si", 0.7482, 0.7473, 0.0823], ["Si", 0.1218, 0.3692, 0.0411], ["Si", 0.3809, 0.1323, 0.0385], ["Si", 0.1297, 0.8873, 0.0494], ["Si", 0.3728, 0.6274, 0.0381], ["Si", 0.621, 0.3775, 0.0397], ["Si", 0.8714, 0.1245, 0.037], ["Si", 0.6216, 0.8733, 0.0398], ["Si", 0.8798, 0.6243, 0.0401], ["Si", 0.9859, 0.2634, 0.9947], ["Si", 0.2587, 0.99, 0.0028], ["Si", 0.9961, 0.7838, 0.0077], ["Si", 0.2592, 0.4792, 0.9998], ["Si", 0.475, 0.2837, 0.9938], ["Si", 0.7711, 0.9682, 0.997], ["Si", 0.4666, 0.7846, 0.9966], ["Si", 0.7776, 0.4701, 0.0001], ["O", 0.6908, 0.8116, 0.6789], ["O", 0.3596, 0.0256, 0.7974], ["O", 0.9092, 0.0986, 0.5317], ["Si", 0.875, 0.3306, 0.7026], ["Zr", 0.2614, 0.1394, 0.6668], ["O", 0.5106, 0.7631, 0.9502], ["O", 0.5632, 0.4526, 0.7668], ["O", 0.1636, 0.4225, 0.763], ["O", 0.9528, 0.5778, 0.9384], ["O", 0.8324, 0.3833, 0.8235], ["O", 0.6967, 0.9959, 0.5492], ["Si", 0.2713, 0.4441, 0.6291], ["O", 0.5819, 0.5216, 0.5243], ["O", 0.1238, 0.1284, 0.4229], ["Zr", 0.7259, 0.7268, 0.6149], ["Zr", 0.983, 0.0815, 0.6569], ["Zr", 0.2716, 0.1085, 0.8466], ["O", 0.6262, 0.3885, 0.6187], ["Zr", 0.5416, 0.382, 0.5567], ["O", 0.2823, 0.9773, 0.4959], ["O", 0.7752, 0.7458, 0.9282], ["O", 0.1533, 0.4633, 0.6], ["O", 0.0285, 0.489, 0.8542], ["O", 0.5885, 0.8927, 0.6142], ["Zr", 0.9643, 0.4595, 0.6072], ["O", 0.2736, 0.55, 0.6631], ["Si", 0.3403, 0.3835, 0.4846], ["O", 0.9582, 0.2949, 0.7409], ["O", 0.5262, 0.1849, 0.7657], ["O", 0.4049, 0.3184, 0.5233], ["Zr", 0.1314, 0.2393, 0.7584], ["O", 0.6837, 0.744, 0.5564], ["O", 0.2101, 0.7703, 0.4683], ["O", 0.2761, 0.6261, 0.7394], ["Zr", 0.614, 0.6956, 0.506], ["Si", 0.0911, 0.6339, 0.9399], ["O", 0.4826, 0.9809, 0.7268], ["Zr", 0.5022, 0.3209, 0.8057], ["O", 0.0488, 0.737, 0.6101], ["O", 0.2012, 0.6108, 0.8157], ["O", 0.7257, 0.9794, 0.9491], ["Si", 0.4247, 0.9395, 0.5051], ["O", 0.5453, 0.2582, 0.9503], ["O", 0.9858, 0.854, 0.8065], ["Zr", 0.6099, 0.3721, 0.9072], ["O", 0.8684, 0.9234, 0.8841], ["O", 0.2856, 0.3092, 0.6478], ["Zr", 0.4968, 0.8942, 0.6747], ["O", 0.8736, 0.6283, 0.8101], ["O", 0.505, 0.4463, 0.8563], ["O", 0.2675, 0.2804, 0.4586], ["O", 0.3859, 0.7546, 0.6805], ["O", 0.1329, 0.6688, 0.8936], ["O", 0.0453, 0.6492, 0.7576], ["O", 0.7018, 0.6076, 0.7199], ["Si", 0.7806, 0.7264, 0.7072], ["O", 0.0836, 0.7552, 0.9677], ["O", 0.2445, 0.4887, 0.498], ["O", 0.3812, 0.0144, 0.6503], ["Si", 0.0188, 0.7836, 0.5635], ["Si", 0.8391, 0.0062, 0.5628], ["O", 0.7259, 0.5158, 0.9536], ["Zr", 0.9696, 0.0075, 0.8427], ["O", 0.1123, 0.6086, 0.4283], ["Si", 0.1616, 0.8927, 0.4934], ["O", 0.9628, 0.4594, 0.455], ["O", 0.848, 0.7827, 0.7465], ["O", 0.2557, 0.2062, 0.903], ["Si", 0.5774, 0.0021, 0.5805], ["O", 0.7487, 0.7607, 0.4666], ["Si", 0.8853, 0.5123, 0.841], ["O", 0.8906, 0.8785, 0.9925], ["O", 0.3525, 0.9683, 0.8795], ["O", 0.0465, 0.9489, 0.4668], ["O", 0.9406, 0.415, 0.6667], ["O", 0.8786, 0.301, 0.5923], ["O", 0.7373, 0.3778, 0.7127], ["O", 0.4152, 0.4637, 0.6078], ["Si", 0.7839, 0.2654, 0.8517], ["O", 0.274, 0.4822, 0.8787], ["O", 0.3555, 0.3721, 0.9855], ["O", 0.7916, 0.5517, 0.8786], ["Si", 0.6317, 0.4768, 0.7248], ["Zr", 0.4601, 0.8359, 0.8951], ["Si", 0.75, 0.8849, 0.9101], ["Zr", 0.7321, 0.2293, 0.6206], ["O", 0.5848, 0.6247, 0.6281], ["O", 0.0955, 0.1402, 0.7024], ["O", 0.8956, 0.8681, 0.5682], ["O", 0.1266, 0.1026, 0.6242], ["O", 0.4443, 0.4398, 0.4536], ["O", 0.4161, 0.6759, 0.8706], ["O", 0.6318, 0.2584, 0.8477], ["Si", 0.4203, 0.0843, 0.7571], ["O", 0.9762, 0.9058, 0.6651], ["O", 0.7863, 0.3066, 0.8997], ["O", 0.1222, 0.8664, 0.5405], ["O", 0.5825, 0.1328, 0.605], ["O", 0.1407, 0.7378, 0.6834], ["O", 0.3333, 0.2642, 0.8176], ["Si", 0.2712, 0.6695, 0.6923], ["O", 0.6881, 0.2774, 0.5473], ["O", 0.8359, 0.2049, 0.6743], ["O", 0.0945, 0.056, 0.886], ["O", 0.6076, 0.6144, 0.4343], ["Si", 0.5352, 0.4918, 0.6397], ["Si", 0.1473, 0.1358, 0.9263], ["Zr", 0.068, 0.529, 0.5005], ["O", 0.4609, 0.7948, 0.5028], ["O", 0.8775, 0.3651, 0.9869], ["Si", 0.1604, 0.5596, 0.8601], ["O", 0.4615, 0.9971, 0.5492], ["O", 0.1891, 0.0401, 0.9623], ["O", 0.839, 0.5862, 0.5988], ["Si", 0.9432, 0.7321, 0.7823], ["O", 0.1859, 0.5366, 0.96], ["O", 0.5258, 0.4684, 0.6879], ["Si", 0.813, 0.6053, 0.9244], ["Zr", 0.8573, 0.2721, 0.524], ["O", 0.8885, 0.6928, 0.671], ["O", 0.8376, 0.0657, 0.6092], ["O", 0.6296, 0.8845, 0.8813], ["Si", 0.1691, 0.5701, 0.769], ["O", 0.4954, 0.9998, 0.4662], ["O", 0.984, 0.4074, 0.535], ["O", 0.3073, 0.1595, 0.7308], ["O", 0.3563, 0.8853, 0.9879], ["O", 0.1093, 0.1247, 0.8062], ["Si", 0.0178, 0.7671, 0.659], ["O", 0.0424, 0.2195, 0.9501], ["O", 0.6324, 0.1338, 0.4236], ["Si", 0.4147, 0.5335, 0.8848], ["O", 0.4852, 0.5033, 0.9273], ["O", 0.7967, 0.2684, 0.4652], ["O", 0.8518, 0.1439, 0.8357], ["O", 0.0045, 0.6683, 0.5327]]}, "structure_after_r2scan": {"lattice_angstrom": [[10.88, 0.0, 0.0], [0.0, 10.88, 0.0], [0.0, 0.0, 32.401]], "sites_fractional": [["Si", 0.038, 0.0126, 0.4215], ["Si", 0.2298, 0.2309, 0.415], ["Si", 0.0072, 0.5074, 0.4117], ["Si", 0.2102, 0.7211, 0.4213], ["Si", 0.5289, 0.0292, 0.4202], ["Si", 0.7418, 0.231, 0.4224], ["Si", 0.512, 0.5124, 0.4169], ["Si", 0.7185, 0.7237, 0.421], ["Si", 0.1237, 0.3708, 0.3736], ["Si", 0.3788, 0.1235, 0.3781], ["Si", 0.1265, 0.8702, 0.3769], ["Si", 0.3687, 0.6269, 0.3801], ["Si", 0.6319, 0.3731, 0.3794], ["Si", 0.879, 0.1156, 0.3823], ["Si", 0.6229, 0.8745, 0.3798], ["Si", 0.8652, 0.6269, 0.3773], ["Si", 0.9946, 0.2428, 0.3357], ["Si", 0.2533, 0.998, 0.3358], ["Si", 0.9958, 0.7499, 0.3356], ["Si", 0.2507, 0.5011, 0.3352], ["Si", 0.5018, 0.2518, 0.3363], ["Si", 0.7518, 0.9973, 0.3373], ["Si", 0.4961, 0.7514, 0.337], ["Si", 0.748, 0.4981, 0.3351], ["Si", 0.125, 0.125, 0.2938], ["Si", 0.375, 0.375, 0.2938], ["Si", 0.125, 0.625, 0.2938], ["Si", 0.375, 0.875, 0.2938], ["Si", 0.625, 0.125, 0.2938], ["Si", 0.875, 0.375, 0.2938], ["Si", 0.625, 0.625, 0.2938], ["Si", 0.875, 0.875, 0.2938], ["Si", 0.0, 0.0, 0.2518], ["Si", 0.25, 0.25, 0.2518], ["Si", 0.0, 0.5, 0.2518], ["Si", 0.25, 0.75, 0.2518], ["Si", 0.5, 0.0, 0.2518], ["Si", 0.75, 0.25, 0.2518], ["Si", 0.5, 0.5, 0.2518], ["Si", 0.75, 0.75, 0.2518], ["Si", 0.125, 0.375, 0.2099], ["Si", 0.375, 0.125, 0.2099], ["Si", 0.125, 0.875, 0.2099], ["Si", 0.375, 0.625, 0.2099], ["Si", 0.625, 0.375, 0.2099], ["Si", 0.875, 0.125, 0.2099], ["Si", 0.625, 0.875, 0.2099], ["Si", 0.875, 0.625, 0.2099], ["Si", 0.0, 0.25, 0.1679], ["Si", 0.25, 0.0, 0.1679], ["Si", 0.0, 0.75, 0.1679], ["Si", 0.25, 0.5, 0.1679], ["Si", 0.5, 0.25, 0.1679], ["Si", 0.75, 0.0, 0.1679], ["Si", 0.5, 0.75, 0.1679], ["Si", 0.75, 0.5, 0.1679], ["Si", 0.125, 0.125, 0.1259], ["Si", 0.375, 0.375, 0.1259], ["Si", 0.125, 0.625, 0.1259], ["Si", 0.375, 0.875, 0.1259], ["Si", 0.625, 0.125, 0.1259], ["Si", 0.875, 0.375, 0.1259], ["Si", 0.625, 0.625, 0.1259], ["Si", 0.875, 0.875, 0.1259], ["Si", 0.9919, 0.0097, 0.0856], ["Si", 0.2514, 0.2484, 0.0838], ["Si", 0.001, 0.4987, 0.0841], ["Si", 0.2526, 0.7474, 0.0851], ["Si", 0.5017, 0.0024, 0.0827], ["Si", 0.748, 0.249, 0.0821], ["Si", 0.4992, 0.505, 0.0829], ["Si", 0.7484, 0.7475, 0.0828], ["Si", 0.1219, 0.3687, 0.0427], ["Si", 0.3803, 0.1327, 0.0399], ["Si", 0.1288, 0.8879, 0.0508], ["Si", 0.3727, 0.6274, 0.039], ["Si", 0.622, 0.3777, 0.0408], ["Si", 0.8717, 0.1248, 0.0377], ["Si", 0.6219, 0.8722, 0.0401], ["Si", 0.8799, 0.6239, 0.0411], ["Si", 0.9881, 0.2635, 0.9967], ["Si", 0.2578, 0.991, 0.0051], ["Si", 0.9965, 0.7828, 0.0097], ["Si", 0.2588, 0.4791, 0.0022], ["Si", 0.4749, 0.2836, 0.9967], ["Si", 0.7723, 0.9677, 0.9987], ["Si", 0.4661, 0.7834, 0.998], ["Si", 0.779, 0.4694, 0.0017], ["O", 0.6977, 0.8127, 0.6794], ["O", 0.3635, 0.0189, 0.7985], ["O", 0.9133, 0.0961, 0.5339], ["Si", 0.8851, 0.3305, 0.7027], ["Zr", 0.2658, 0.1311, 0.6663], ["O", 0.5008, 0.765, 0.9502], ["O", 0.5724, 0.4486, 0.7683], ["O", 0.1699, 0.4204, 0.7656], ["O", 0.9515, 0.5779, 0.9403], ["O", 0.8296, 0.3838, 0.8254], ["O", 0.6998, 0.9937, 0.5508], ["Si", 0.2792, 0.4378, 0.6312], ["O", 0.5951, 0.5201, 0.5272], ["O", 0.126, 0.1316, 0.4288], ["Zr", 0.7332, 0.7258, 0.6144], ["Zr", 0.987, 0.0782, 0.6576], ["Zr", 0.2728, 0.1043, 0.8469], ["O", 0.632, 0.3868, 0.6201], ["Zr", 0.549, 0.3802, 0.5576], ["O", 0.2819, 0.9761, 0.4991], ["O", 0.7729, 0.7453, 0.9307], ["O", 0.1618, 0.4623, 0.6024], ["O", 0.0254, 0.4892, 0.8565], ["O", 0.589, 0.8882, 0.6147], ["Zr", 0.9725, 0.4567, 0.6065], ["O", 0.2757, 0.529, 0.67], ["Si", 0.3448, 0.3879, 0.4861], ["O", 0.9678, 0.2935, 0.7413], ["O", 0.5299, 0.1761, 0.7664], ["O", 0.4092, 0.3226, 0.5252], ["Zr", 0.1398, 0.2362, 0.759], ["O", 0.6875, 0.7416, 0.5567], ["O", 0.2115, 0.7697, 0.4697], ["O", 0.2794, 0.6274, 0.7427], ["Zr", 0.6147, 0.6944, 0.5063], ["Si", 0.0901, 0.6322, 0.942], ["O", 0.4857, 0.9689, 0.7277], ["Zr", 0.5056, 0.3149, 0.8051], ["O", 0.053, 0.7374, 0.6116], ["O", 0.2008, 0.6096, 0.8182], ["O", 0.7268, 0.9786, 0.9507], ["Si", 0.4244, 0.9364, 0.5069], ["O", 0.5429, 0.2545, 0.9527], ["O", 0.9896, 0.85, 0.8086], ["Zr", 0.605, 0.3645, 0.9085], ["O", 0.8693, 0.9218, 0.8856], ["O", 0.2967, 0.2987, 0.6463], ["Zr", 0.5001, 0.8824, 0.675], ["O", 0.872, 0.6286, 0.8115], ["O", 0.4983, 0.4348, 0.8572], ["O", 0.2787, 0.2853, 0.4584], ["O", 0.391, 0.74, 0.6809], ["O", 0.1338, 0.6672, 0.8959], ["O", 0.0462, 0.6447, 0.7598], ["O", 0.7036, 0.6111, 0.7224], ["Si", 0.7852, 0.7266, 0.708], ["O", 0.0842, 0.7537, 0.9698], ["O", 0.2446, 0.4874, 0.5012], ["O", 0.3823, 0.0017, 0.6517], ["Si", 0.0204, 0.781, 0.5648], ["Si", 0.842, 0.0034, 0.5643], ["O", 0.7253, 0.5153, 0.9556], ["Zr", 0.9705, 0.0052, 0.8441], ["O", 0.1107, 0.6079, 0.431], ["Si", 0.1614, 0.8924, 0.4943], ["O", 0.9619, 0.4571, 0.4565], ["O", 0.8516, 0.7833, 0.7478], ["O", 0.2585, 0.2015, 0.9034], ["Si", 0.5797, 0.0, 0.5817], ["O", 0.7491, 0.7644, 0.4681], ["Si", 0.883, 0.513, 0.8424], ["O", 0.8913, 0.8775, 0.9944], ["O", 0.3501, 0.964, 0.8806], ["O", 0.0457, 0.9479, 0.4681], ["O", 0.9521, 0.413, 0.6667], ["O", 0.8888, 0.2956, 0.5939], ["O", 0.751, 0.3826, 0.7152], ["O", 0.421, 0.4666, 0.6106], ["Si", 0.7835, 0.2645, 0.8531], ["O", 0.2703, 0.4779, 0.8811], ["O", 0.3569, 0.3736, 0.9881], ["O", 0.7904, 0.5529, 0.8802], ["Si", 0.6405, 0.4767, 0.7261], ["Zr", 0.4603, 0.8309, 0.8937], ["Si", 0.7503, 0.8838, 0.9117], ["Zr", 0.7375, 0.2277, 0.6209], ["O", 0.5938, 0.6242, 0.6308], ["O", 0.1012, 0.1395, 0.7023], ["O", 0.8961, 0.8642, 0.5712], ["O", 0.1302, 0.0947, 0.6246], ["O", 0.4489, 0.4552, 0.4581], ["O", 0.4173, 0.6684, 0.8702], ["O", 0.6322, 0.2527, 0.8483], ["Si", 0.4243, 0.0744, 0.7574], ["O", 0.987, 0.9032, 0.6692], ["O", 0.7833, 0.305, 0.9013], ["O", 0.1206, 0.8651, 0.5415], ["O", 0.5877, 0.1282, 0.6078], ["O", 0.1458, 0.7262, 0.6842], ["O", 0.3351, 0.2584, 0.8169], ["Si", 0.2754, 0.6581, 0.6944], ["O", 0.6969, 0.2731, 0.5507], ["O", 0.8417, 0.2054, 0.6752], ["O", 0.0931, 0.0546, 0.8877], ["O", 0.6087, 0.6192, 0.4354], ["Si", 0.5432, 0.491, 0.6413], ["Si", 0.1497, 0.1335, 0.9275], ["Zr", 0.07, 0.5309, 0.5002], ["O", 0.4595, 0.7913, 0.508], ["O", 0.8801, 0.3656, 0.9886], ["Si", 0.1585, 0.5579, 0.8622], ["O", 0.4645, 0.9995, 0.5501], ["O", 0.1927, 0.037, 0.9631], ["O", 0.8442, 0.5832, 0.6011], ["Si", 0.9447, 0.7302, 0.7835], ["O", 0.1836, 0.5345, 0.9626], ["O", 0.5348, 0.4646, 0.6896], ["Si", 0.8117, 0.6047, 0.9262], ["Zr", 0.8644, 0.2705, 0.5247], ["O", 0.8945, 0.6906, 0.673], ["O", 0.8407, 0.0612, 0.611], ["O", 0.6302, 0.8836, 0.8827], ["Si", 0.1717, 0.5683, 0.7712], ["O", 0.4925, 0.9875, 0.4663], ["O", 0.9887, 0.4085, 0.5367], ["O", 0.3121, 0.1494, 0.7309], ["O", 0.356, 0.8847, 0.9935], ["O", 0.1125, 0.1214, 0.8067], ["Si", 0.0236, 0.7635, 0.6606], ["O", 0.048, 0.219, 0.9526], ["O", 0.6288, 0.1358, 0.4304], ["Si", 0.4124, 0.5271, 0.8851], ["O", 0.4859, 0.5, 0.9276], ["O", 0.798, 0.2679, 0.4672], ["O", 0.8552, 0.1443, 0.8379], ["O", 0.0041, 0.664, 0.5353]]}, "definitions": "The barrier for holes is the channel's valence edge less the insulator's, and that for electrons is the insulator's conduction edge less the channel's. By our own rule, the glass's valence edge passes over one filled level for every 20 anions, which in oxides usually puts it 0.2 to 0.7 eV under the highest, and with nitrogen can put it further. Its conduction edge passes over up to as many empty levels that are spread over fewer than ten atoms.", "run_times": ["r²SCAN and HSE06 on the channel's crystal in our DFT code (8 atoms): 26 s on 16 vCPUs (Intel Xeon).", "melt, quench and vibrations of the glass with PET-MAD, 6 runs (105 atoms): 914 to 1,838 s each on 4 vCPUs (AMD EPYC, Intel Xeon).", "r²SCAN relaxation of the glass in our DFT code, 6 runs (105 atoms): 167 to 313 s each on 16 vCPUs (AMD EPYC).", "levels of the glass in our DFT code, once with HSE06 and twice with dielectric-dependent PBE0, 6 runs (105 atoms): 193 to 270 s each on 16 vCPUs (AMD EPYC).", "melt and quench of the insulator on the channel with PET-MAD, 10 runs (224 atoms): 1,053 to 1,274 s each on 16 vCPUs (AMD EPYC).", "r²SCAN relaxation of the stack in our DFT code, 10 runs (224 atoms): 107 to 397 s each on 16 vCPUs (AMD EPYC, Intel Xeon)."]}